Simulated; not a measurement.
{"formula": "Tl3Cr2PaS6", "space_group": "C2/m", "property": "electric field gradients and quadrupole couplings", "method": {"name": "r²SCAN", "program": "dft", "known_error": "In our tests on 74 crystals, none a known magnet or with a U, 83 quadrupole couplings lay typically 10% from the measured ones, but small ones can be far off, and in four salts with nearly degenerate d orbitals Fe's Mössbauer splittings were mostly 1.6 to 3 times too large."}, "notes": ["The gradients are for atoms at rest. Vzz is the tensor's principal value of largest size. A coupling is the size of eQVzz/h, for the isotope's tabulated quadrupole moment Q (Stone, IAEA, INDC(NDS)-0833, 2021). A site's number counts its element's sites in the structure's order.", "Spin–orbit coupling is left out, which can move the gradients at and beside Tl and Pa. In our tests it moved some heavy elements' by next to nothing, and Bi's in Bi₂Se₃ by over half.", "We haven't compared a gradient at Tl1 and Tl2 with measurement, so the known error doesn't cover it.", "The gradients are those of the magnetic state, whose order, uneven filling of the orbitals or slight distortion can give a site a gradient or an asymmetry that the structure's symmetry forbids. Where it makes a site's atoms differ, the largest is given. An NQR line leaves out the hyperfine field of that order, which would split it.", "The remaining notes are on the crystal's structure and ground state.", "Few compounds of Pa have been made, so a missing competing phase is likelier than usual.", "Without a U, r²SCAN can turn an insulating sulfide or selenide with moments into a metal, as r²SCAN did GaV₄S₈ in our tests, though most such metals had no gap in HSE06 either.", "r²SCAN can give a metal moments that are too large, or that the real one lacks, and can choose the wrong order."], "caution": "Some of these results are doubtful; see the notes after them.", "values": {"sites": {"Tl1": {"Vzz_1e21_V_per_m2": 23.7, "asymmetry": 0.51}, "Tl2": {"Vzz_1e21_V_per_m2": 22.9, "asymmetry": 0.93}, "Cr": {"Vzz_1e21_V_per_m2": -0.6, "asymmetry": 0.39, "isotope": "53Cr", "quadrupole_coupling_size_MHz": 2.17, "highest_NQR_line_MHz": 1.11}, "Pa": {"Vzz_1e21_V_per_m2": null}, "S1": {"Vzz_1e21_V_per_m2": -5.43, "asymmetry": 0.27, "Vzz_axis": "towards a neighbouring Pa", "isotope": "33S", "quadrupole_coupling_size_MHz": 9.11, "highest_NQR_line_MHz": 4.61}, "S2": {"Vzz_1e21_V_per_m2": -5.1, "asymmetry": 0.22, "Vzz_axis": "towards a neighbouring Pa", "isotope": "33S", "quadrupole_coupling_size_MHz": 8.56, "highest_NQR_line_MHz": 4.32}}}, "structure": {"cell": {"a": 6.214, "b": 10.821, "c": 8.806, "beta": 107.78}, "sites": [["Tl", "2a", 0, 0, 0], ["Tl", "4g", 0, 0.3244, 0], ["Cr", "4h", 0, 0.1665, 0.5], ["Pa", "2d", 0, 0.5, 0.5], ["S", "4i", 0.2118, 0, 0.6679], ["S", "8j", 0.2472, 0.1801, 0.3331]], "relaxed_in": "r²SCAN", "starting_structure": "a calculated one from the Alexandria database"}, "ground_state": {"method": "r²SCAN", "program": "dft", "energy_above_hull_meV_per_atom": 26, "magnetic_order": "antiferromagnetic", "kind_of_order_is_decided_in_this_method": false}, "notes_on_the_results": {"notes": ["In 10²¹ V/m², Vzz comes out as +15.7 (asymmetry 0.00) at Pa. That isn't given as a value, since the f shell may be partly filled, and this calculation can't be relied on for which of its orbitals are filled.", "By Löwdin's projections, S1's p orbital along the axis of Vzz holds 1.56 electrons, and the two across it 1.50 each on average; S2's p orbital along the axis of Vzz holds 1.55 electrons, and the two across it 1.51 each on average. These counts move charge from anions to cations, so they compare only between sites with like neighbours, and to about 0.03 electron. In our tests an imbalance of under 0.2 electron followed the gradient poorly.", "At Tl1, Tl2 and Cr, a coarser mesh of k-points may change the gradient by up to a quarter, or by 0.04 × 10²¹ V/m² where it is small.", "Where the asymmetry is near 1, Vzz's sign and axis say little.", "The remaining notes are on the crystal's structure and ground state.", "The magnetic order is undecided, since the lowest states are too close to rank with confidence."]}, "run_times": {"this_property": ["r²SCAN single point with electric field gradients, 2 runs (24 atoms, spin-polarised): 1.9 min (192 k-points) and 2.8 min (324 k-points) on 16 vCPUs (Intel Xeon).", "r²SCAN single point (24 atoms, 192 k-points, spin-polarised): 2.2 min on 16 vCPUs (Intel Xeon).", "Together these used 1.8 vCPU-hours."]}}